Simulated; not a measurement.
{"formula": "Mn5Ge3", "space_group": "P6_3/mcm", "property": "lattice thermal conductivity", "of": {"temperature_K": 600}, "method": {"name": "the phonons' Boltzmann equation with three-phonon, four-phonon and isotope scattering but none by electrons or spins, and wave-like tunnelling between branches, on forces from r²SCAN", "program": "The DFT code, phono3py 4.13 and FourPhonon 1.3, with our own scripts for the force constants", "known_error": "In our test on six metals, against the lattice's part in published calculations that have the electrons' scattering, three came within 15% and three were about 2 to 4 times too high, and four carbides and nitrides that we checked for their high values were 4 to 9 times too high."}, "notes": ["The conductivity is a mean over directions, for the perfect lattice as it is at 0 K, whether or not that survives to this temperature.", "The force constants were fitted to the forces in 54 randomly displaced supercells, without the long-range forces of Born charges, which need a gap.", "The forces are those of the ferromagnetic state that was calculated, at 0 K. Heat that the spins carry is left out, and so is their scattering of phonons. That scattering would lower the lattice's part, above all where the spins are disordered.", "In r²SCAN the crystal has no gap, or one of under 0.1 eV. Heat that electrons carry, which is most of a good metal's, is left out, and so is their scattering of phonons. In our test, InAs, InSb and black phosphorus, whose calculated gaps are under 0.1 eV, came within 13% of their measured conductivities. Cu, TiC and θ-TaN came within 15% of the lattice's part in published calculations that have that scattering, but W was 4 times as high. Al was about 2 to 3.5 times as high as published even without it. TiN, HfN, TaC and NbC, which were checked for their high values, were 4 to 9 times as high as published lattice parts.", "The strongest bonds set the cubic forces' share, which says little of a loosely held atom.", "The carriers' medians are weighted by the heat that each mode carries, and that of the free path needn't be the product of the other two. These medians follow whichever modes still carry the heat, so more scattering can raise them.", "Branches are counted from the lowest at each wavevector.", "The phonons' mesh has 441 wavevectors, and a listed mode's share of the heat is that of all its equivalent wavevectors together. The modes nearest Γ also stand for the longer waves that the mesh misses, so their shares, and those of the lowest frequencies, depend on the mesh. The four-phonon rates are sampled at random, so the lifetime and share of a mode that is scattered mostly that way can be far off.", "Tunnelling between branches is in the conductivity, and is left out of the shares of the heat and of the medians. Tunnelling isn't calculated again for any figure in grains, with one isotope or without four-phonon scattering.", "The grains' walls are taken to scatter every phonon.", "The heat capacity and the diffusivity too are the vibrations' alone.", "The supercells' electrons are smeared by 0.2 eV, which weakens any anomaly that comes from the Fermi surface.", "Wavevectors q are in the reciprocal axes of the conventional cell.", "The remaining notes are on the crystal's structure and ground state.", "r²SCAN can give a metal moments that are too large, or that the real one lacks, and can choose the wrong order.", "r²SCAN's large moments on Mn made several metals' volumes over 5% too large in our tests."], "values": {"conductivity_W_per_m_K": 2.8, "conductivity_by_axis_W_per_m_K": {"a": 2.4, "b": 2.4, "c": 3.5}, "isotopically_pure_conductivity_W_per_m_K": 2.8, "conductivity_in_100_nm_grains_W_per_m_K": 2.5, "lattice_thermal_diffusivity_mm2_per_s": 0.95, "isochoric_heat_capacity_MJ_per_m3_K": 2.9, "heat_carriers": {"median_free_path_nm": 4.4, "median_speed_km_per_s": 2.4, "median_lifetime_ps": 2.2, "percent_of_heat_capacity_that_carries_half_the_heat": 3.3}, "frequency_below_which_heat_is_carried_cm-1": {"50%": 86, "90%": 231}, "percent_of_heat_by_frequency_cm-1": {"0 to 50": 23, "50 to 100": 34, "100 to 150": 16, "150 to 200": 9, "200 to 250": 11, "250 to 300": 4, "over 300": 2}, "percent_of_heat_by_branch": {"1": 16, "2": 20, "3": 18, "4": 3, "5": 2, "6": 3, "7 to 48": 39}, "modes_that_carry_the_most_heat": [{"branch": 3, "at": "q = (1/7, 0, 0)", "equivalent_wavevectors": 6, "frequency_cm-1": 40, "speed_km_per_s": 5.1, "lifetime_ps": 8.8, "percent_of_heat": 4.7}, {"branch": 3, "at": "q = (1/7, 0, 1/9)", "equivalent_wavevectors": 12, "frequency_cm-1": 51, "speed_km_per_s": 4.5, "lifetime_ps": 5.8, "percent_of_heat": 4.2}, {"branch": 2, "at": "q = (1/7, 0, 1/9)", "equivalent_wavevectors": 12, "frequency_cm-1": 38, "speed_km_per_s": 3.5, "lifetime_ps": 5.9, "percent_of_heat": 2.5}, {"branch": 2, "at": "q = (1/7, 0, 0)", "equivalent_wavevectors": 6, "frequency_cm-1": 21, "speed_km_per_s": 2.7, "lifetime_ps": 16, "percent_of_heat": 2.5}, {"branch": 1, "at": "q = (1/7, 0, 0)", "equivalent_wavevectors": 6, "frequency_cm-1": 20, "speed_km_per_s": 2.6, "lifetime_ps": 16, "percent_of_heat": 2.2}, {"branch": 1, "at": "q = (1/7, 0, 1/9)", "equivalent_wavevectors": 12, "frequency_cm-1": 28, "speed_km_per_s": 2.7, "lifetime_ps": 8.5, "percent_of_heat": 2.2}, {"branch": 3, "at": "q = (0, 0, 1/9)", "equivalent_wavevectors": 2, "frequency_cm-1": 41, "speed_km_per_s": 5.3, "lifetime_ps": 7.2, "percent_of_heat": 1.5}, {"branch": 2, "at": "q = (1/7, 1/7, 1/9)", "equivalent_wavevectors": 12, "frequency_cm-1": 49, "speed_km_per_s": 3.5, "lifetime_ps": 4.2, "percent_of_heat": 1.4}], "heat_capacity_weighted_anharmonic_linewidth_percent_of_frequency": 2.9, "cubic_forces_at_classical_thermal_displacements_percent_of_harmonic": 24, "four_phonon_percent_of_heat_carrying_phonons_scattering": 19, "tunnelling_percent_of_conductivity": 21}, "structure": {"cell": {"a": 7.19, "c": 5.002}, "sites": [["Mn", "4d", "1/3", "2/3", 0], ["Mn", "6g", 0.2413, 0, 0.25], ["Ge", "6g", 0.6052, 0, 0.25]], "relaxed_in": "r²SCAN", "starting_structure": "a calculated one from the Materials Project"}, "ground_state": {"method": "r²SCAN", "program": "dft", "energy_above_hull_meV_per_atom": 0, "magnetic_order": "ferromagnetic"}, "notes_on_the_results": {"notes": ["The conductivity would be 23% higher without four-phonon scattering, and unchanged in the relaxation-time approximation.", "Our own correction for the longest sound waves, which phono3py's mesh samples poorly, gives 7% of the conductivity.", "A separate calculation of its harmonic spectrum, by frozen waves, found no imaginary mode at its own wavevectors."]}, "run_times": {"this_property": ["Drawing of randomly displaced supercells: 2 s on 4 vCPUs (AMD EPYC).", "r²SCAN single point, 58 runs (spin-polarised): from 56 s (48 atoms, 3×3×3 k-mesh) to 4.3 min (80 atoms, 50 k-points) on 16 vCPUs, summing to 1.9 h.", "phono3py and FourPhonon, phonon Boltzmann transport with three-phonon scattering and randomly sampled four-phonon processes, after a fit of force constants to given forces (16 atoms, 441 three-phonon q-points): 98 s on 16 vCPUs (Intel Xeon).", "Together these used 31 vCPU-hours."]}}